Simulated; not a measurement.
{"formula": "SrNi2TeO6", "space_group": "R3", "property": "orbital make-up of the electronic states", "method": {"name": "r²SCAN+U (U = 2.4 eV on Ni), with Löwdin's projections of the states", "program": "our DFT code", "known_error": "In our tests on eleven compounds of Cr to Ni, VASP's U, which acts on other orbitals than our DFT code's, gave the d states 1 to 9 points more of the valence edge, in one made the lowest empty state another band's, and moved the d states' centre up by up to 0.4 eV and the anion's p down by up to 0.6 in the five where those were compared, while another choice of orbitals often changes a share by 10 to 60% of itself."}, "notes": ["Our DFT code projects the states on free atoms' orbitals, made orthogonal by Löwdin's method, and our own script averages over energy, so counts and shares are approximate.", "A shell's centre is the mean energy of the middle 80% of its filled states, over all its element's atoms, and its marks are the means around their 10% and 90% points. Its count includes its share of the bonds, so a formally empty shell has one too.", "What a shell has below the lowest energy that is counted, as in the 2s bands of N, O and F, is left out, so its count can be short.", "Energies are from the valence-band top, and states are counted down to −12 eV, or −17 for Te 5s. A shell may have gaps between its marks, so its centre is a mean and needn't be a level. Weight in a distant band can pull a mark far out, and the centre too.", "The U lowers the filled states of the shell that it acts on and raises the empty ones, so these figures depend on its size.", "The shares of the highest filled and the lowest empty state are means over any states that are degenerate with them. Those within 0.3 eV can differ, since a flatter band nearby can outweigh that state.", "The empty d shell of Sr is projected on for the shares, and not for the counts.", "The d shell of Sr is wide enough to take in part of the neighbours' states, so its weight in the filled states can be too high.", "These states are calculated without spin–orbit coupling, which would split Te 5p.", "The remaining notes are on the crystal's structure and ground state.", "In our tests on oxides of divalent Mn or Ni, the gap in r²SCAN with a U was mostly too narrow, by up to 1.8 eV.", "r²SCAN+U can choose the wrong magnetic order, or give one to a crystal that really has none."], "caution": "Some of these results are doubtful; see the notes after them.", "structure": {"cell": {"a": 5.341, "c": 14.551}, "sites": [["Sr", "3a", 0, 0, 0], ["Ni", "3a", 0, 0, 0.2124], ["Ni", "3a", 0, 0, 0.7237], ["Te", "3a", 0, 0, 0.5262], ["O", "9b", 0.0016, 0.6808, 0.462], ["O", "9b", 0.1, 0.3633, 0.281]], "relaxed_in": "r²SCAN+U (U = 2.4 eV on Ni)", "starting_structure": "a calculated one from the Open Quantum Materials Database"}, "values": {"filled_shells": {"Ni 3d": {"electrons_per_atom": 8.2, "centre_eV": -2.66, "lower_mark_eV": -5.0, "upper_mark_eV": -0.7}, "Te 5s": {"electrons_per_atom": 0.7, "centre_eV": -9.54, "lower_mark_eV": -9.8, "upper_mark_eV": -8.0}, "Te 5p": {"electrons_per_atom": 1.3, "centre_eV": -5.49, "lower_mark_eV": -6.2, "upper_mark_eV": -3.1}, "O 2p": {"electrons_per_atom": 5.1, "centre_eV": -2.7, "lower_mark_eV": -5.7, "upper_mark_eV": -0.6}}, "shares_within_0.3_eV_of_the_valence_band_top_percent": {"O 2p": 70, "Ni 3d": 26, "Sr 4d": 1, "the rest": 2}, "shares_within_0.3_eV_of_the_conduction_band_bottom_percent": {"O 2p": 30, "Te 5s": 17, "Te 5p": 3, "Ni 3d": 2, "Sr 4d": 1, "the rest": 46}, "shares_of_the_highest_filled_state_percent": {"O 2p": 71, "Ni 3d": 25, "Sr 4d": 1, "the rest": 2}, "shares_of_the_lowest_empty_state_percent": {"O 2p": 26, "Te 5s": 16, "Te 5p": 3, "Ni 3d": 1, "the rest": 53}}, "ground_state": {"method": "r²SCAN+U", "program": "our DFT code", "energy_above_hull_meV_per_atom": 67, "magnetic_order": "ferrimagnetic"}, "notes_on_the_results": {"notes": ["The rest of the states lies in shells that aren't named, such as most elements' outer s, or in no orbital, as between the atoms. At the conduction-band bottom it is so large that the named shells are a poor description. Most metals' empty p shells aren't projected on, so their neighbours' counts and shares take in part of that weight.", "The remaining notes are on the crystal's structure and ground state.", "The crystal lies 67 meV per atom above another structure of this formula, one from our own calculations in space group C2/m.", "Its opposed Ni moments are equal, as in an antiferromagnet, and it counts as ferrimagnetic only because no symmetry relates their sites."]}, "run_times": {"this_property": ["Our DFT code, r²SCAN+U single point with density of states, 2 runs (10 atoms, 6×6×6 k-mesh, 13×13×13 k-mesh for the density of states, spin-polarised): 58 to 70 s each on 16 vCPUs (AMD EPYC).", "Of these, the runs added for the analysis of the shells (methods run: r²SCAN+U) used 15 vCPU-minutes.", "Of these, the runs added for the analysis of the band edges (methods run: r²SCAN+U) used 19 vCPU-minutes.", "A calculation may also rest on runs that weren't added for it."]}}